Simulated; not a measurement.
{"material": "amorphous SiO₂/largely crystalline HfO₂ with an oxide layer of Sc", "family": "dipole layers between amorphous silica and largely crystalline hafnia", "design": {"dopant": "Sc", "codopant": null, "share": 50}, "added_cations_1e14_per_cm2": {"Sc": 7.26}, "method": "Learned potentials made this structure. NEP89 quenched the two films, and PET-MAD relaxed them, and then, with every mass set to 25 u, melted the middle of the stack at 5000 K, held it at 3200 K for 4.5 ps, cooled it to 1400 K in 9 ps and then to 100 K, and relaxed it. r²SCAN at 500 eV (PAW, Γ point, dipole correction) then relaxed it for up to 12 steps, towards 0.12 eV/Å. Atoms tagged 0 stayed where the potentials put them, and those tagged 2 moved as one body. The undoped stacks' and crystalline oxides' values were calculated beforehand in the DFT code, with the same PAW files. A threshold shift is the vacuum step of a blank, which is the same stack with a layer of HfO₂, less this stack's.", "check_against_measurements": "This method missed its check: for six elements, differences between mean shifts were 0.32 V off, where 0.25 was allowed and predicting no change gives 0.44. That supports a large change's direction, and not its size. The other quantities are unchecked. Measured with Sc alone, in other stacks: −0.05 V for a whole film of its oxide, with fixed charge taken out (Adachi et al., ECS Transactions 11(4), 157, 2007).", "limits": "There is no silicon channel, gate metal or fixed charge, and the layer was put at the interface by hand. The potentials have no explicit long-range electrostatics. PET-MAD's energies favour large dipoles more than r²SCAN's do, so it probably exaggerates differences between layers. The slab's free faces can set its gap. The melt's height is fixed by an assumed volume for each oxide, which the added thickness mostly repeats.", "note": "This is one small glass. Its step scatters from glass to glass by 0.6 to 1.2 V, depending on the layer, so only the mean of many is a prediction. A state's shares are as the DFT code divides it among the atoms, and another division would give other shares.", "zero_of_the_shifts": "The blank only adds HfO₂ to HfO₂, which should shift nothing, yet its vacuum step lies 0.26 ± 0.05 V from that of the stack with no layer, for an unknown cause. So the zero of these shifts is unsure by about that much, and those from the blank were mostly more negative than the measured ones. This layer's mean shift is negative from the blank and positive from the stack with no layer, so the calculation doesn't show which way it moves a threshold.", "threshold_shift_of_all_cells_V": {"mean": -0.062, "standard_error": 0.065, "cells": 127, "mean_from_the_stack_with_no_layer": 0.209}, "r2SCAN": {"vacuum_step_hafnia_less_silica_eV": -1.086, "slab_gap_eV": 4.169, "highest_filled_state_shares": {"O": 0.95, "Si": 0.0, "Hf": 0.05, "Sc": 0.0}, "lowest_empty_state_shares": {"O": 0.22, "Si": 0.01, "Hf": 0.1, "Sc": 0.68}, "threshold_shift_V": -0.376, "largest_force_left_eV_per_angstrom": 0.162, "dopants": {"Sc": {"effective_coordination_number": 4.88, "oxygen_bond_angstrom": 2.076, "share_of_its_oxygens_on_Si": 0.43, "share_of_its_oxygens_on_Hf": 0.61}}, "Si_O_Si_bridges": 42, "oxygens_on_one_Si": 12, "O_O_bonds": 0}, "structure_from_the_learned_potentials": {"cell_angstrom": [10.5, 10.5, 29.0], "elements": "O Si O O O O O O O O O O O Si Si Si O O Si Si O O O O Si Si O Si Si O Si O Si O O O O Si O Si Si O O O Si O O O O O Si O O O O O O O Si O Si O Si O O Si Si Si Si O O O Hf O O Hf Hf O O O O O O O O O O O O Hf O O O Hf O Hf O O O O O O Hf O Hf O O Hf Hf Hf O O Hf O O O Hf Hf O O O O Hf O Hf Hf O Hf O Hf O Hf O O Hf Hf O O O Hf O O O Hf O Sc Sc O O O Sc O O Sc Sc Sc O Sc Sc O O O O O", "tags": "01100111000100001100110111110001100100111000001010010110000111100011001111121122222111212221111211212221112211212222112211212122112221122211121211111111111111111111", "positions_angstrom": [[9.02, 7.674, 6.266], [5.949, 10.114, 11.331], [0.742, 7.244, 10.565], [6.569, 7.898, 8.876], [5.704, 0.952, 7.918], [4.329, 6.359, 16.559], [5.079, 8.754, 11.41], [2.374, 1.891, 9.799], [7.184, 9.766, 6.328], [5.627, 4.313, 5.7], [6.888, 3.154, 7.585], [0.937, 3.105, 11.803], [9.786, 10.264, 6.226], [10.114, 6.482, 6.604], [3.222, 9.884, 6.546], [6.782, 3.162, 5.956], [7.174, 10.234, 12.453], [1.836, 8.452, 12.528], [4.653, 4.762, 6.966], [9.652, 3.538, 6.241], [3.284, 6.768, 10.839], [10.133, 9.528, 11.668], [3.261, 10.345, 8.098], [5.71, 2.729, 9.969], [4.668, 7.168, 11.522], [1.993, 6.361, 9.994], [1.842, 9.766, 10.264], [8.635, 9.184, 12.364], [9.175, 4.836, 8.863], [6.327, 1.685, 5.466], [5.993, 0.391, 6.394], [6.733, 10.252, 9.924], [6.044, 9.016, 16.074], [0.166, 2.249, 6.099], [3.303, 5.57, 6.541], [8.461, 7.968, 13.463], [5.41, 5.811, 7.932], [2.508, 6.942, 6.958], [4.898, 0.836, 11.561], [4.968, 2.453, 11.372], [7.625, 8.945, 9.515], [2.224, 7.022, 8.551], [3.272, 8.268, 6.466], [9.987, 6.098, 8.196], [8.67, 9.215, 6.757], [1.891, 0.118, 5.925], [8.12, 8.392, 10.948], [4.352, 3.371, 7.802], [5.915, 3.0, 12.557], [10.084, 5.055, 5.794], [0.534, 0.724, 6.628], [9.555, 4.151, 10.335], [1.067, 7.062, 6.247], [4.736, 8.81, 15.143], [5.741, 6.251, 10.674], [8.748, 9.251, 8.378], [8.274, 3.358, 5.385], [9.363, 3.619, 7.824], [5.638, 2.512, 8.391], [3.572, 3.254, 11.521], [5.709, 3.763, 13.991], [4.378, 7.023, 13.124], [9.837, 3.64, 11.897], [4.597, 10.316, 5.826], [0.81, 0.624, 8.258], [6.348, 6.304, 9.132], [2.15, 3.246, 10.711], [0.984, 8.74, 11.223], [2.168, 0.381, 9.148], [7.698, 5.417, 9.127], [9.179, 10.3, 13.74], [1.914, 4.706, 9.974], [0.908, 6.594, 16.5], [0.511, 8.988, 19.914], [7.32, 9.009, 19.958], [2.214, 0.808, 23.183], [2.222, 10.103, 19.489], [0.619, 3.906, 19.898], [3.964, 7.207, 23.614], [3.963, 10.014, 23.555], [7.462, 10.016, 23.563], [7.465, 1.957, 23.613], [3.964, 4.764, 23.56], [6.482, 2.696, 14.935], [9.979, 5.952, 17.992], [2.735, 9.205, 17.766], [9.204, 4.811, 21.607], [1.328, 0.842, 18.112], [9.213, 7.532, 21.799], [9.213, 0.81, 23.185], [5.712, 10.059, 21.601], [6.035, 1.08, 18.325], [7.361, 5.986, 18.875], [5.604, 10.045, 19.44], [7.463, 3.623, 20.039], [2.214, 6.059, 23.187], [9.647, 7.036, 15.545], [6.438, 5.221, 13.88], [9.203, 10.06, 21.601], [8.841, 8.563, 17.535], [7.462, 4.767, 23.568], [5.713, 4.811, 21.606], [5.715, 0.809, 23.186], [1.508, 5.04, 15.556], [4.38, 2.216, 18.229], [3.949, 8.773, 19.92], [3.964, 1.955, 23.613], [0.465, 3.395, 22.087], [8.26, 6.608, 17.226], [2.397, 4.795, 19.425], [2.212, 4.806, 21.604], [5.744, 3.702, 17.774], [3.966, 8.644, 22.084], [2.215, 2.28, 21.795], [5.714, 7.532, 21.801], [2.211, 10.055, 21.6], [2.085, 10.462, 16.304], [5.892, 4.781, 19.492], [0.462, 10.014, 23.552], [0.465, 7.207, 23.613], [3.843, 0.816, 19.595], [1.878, 8.166, 15.637], [0.464, 8.644, 22.083], [9.169, 3.297, 17.82], [7.464, 3.4, 22.09], [9.142, 9.476, 19.291], [7.465, 7.208, 23.615], [3.965, 3.396, 22.087], [7.105, 10.121, 15.583], [10.095, 1.671, 17.173], [0.466, 1.955, 23.612], [9.213, 6.061, 23.19], [5.716, 2.282, 21.801], [4.237, 6.044, 19.461], [3.848, 7.45, 18.091], [5.715, 6.06, 23.191], [9.214, 2.284, 21.799], [0.463, 4.765, 23.558], [9.061, 0.694, 18.532], [2.646, 3.445, 15.776], [4.036, 3.529, 19.932], [2.214, 7.529, 21.797], [3.544, 1.511, 16.506], [7.464, 8.649, 22.087], [2.03, 6.471, 18.258], [8.916, 9.049, 15.38], [7.49, 3.249, 16.65], [9.177, 2.318, 12.67], [2.766, 3.704, 17.736], [4.205, 3.995, 14.561], [0.328, 0.946, 14.036], [8.815, 1.88, 15.603], [6.887, 7.577, 15.808], [7.765, 1.356, 13.94], [2.958, 8.635, 14.001], [5.232, 6.575, 14.88], [1.1, 2.166, 15.566], [8.475, 5.97, 14.071], [9.24, 4.535, 19.417], [2.158, 0.06, 14.269], [9.528, 4.888, 12.882], [5.536, 8.885, 17.662], [7.952, 5.043, 15.969], [0.041, 10.358, 15.946]]}, "structure_after_r2SCAN": {"cell_angstrom": [10.5, 10.5, 29.0], "elements": "O Si O O O O O O O O O O O Si Si Si O O Si Si O O O O Si Si O Si Si O Si O Si O O O O Si O Si Si O O O Si O O O O O Si O O O O O O O Si O Si O Si O O Si Si Si Si O O O Hf O O Hf Hf O O O O O O O O O O O O Hf O O O Hf O Hf O O O O O O Hf O Hf O O Hf Hf Hf O O Hf O O O Hf Hf O O O O Hf O Hf Hf O Hf O Hf O Hf O O Hf Hf O O O Hf O O O Hf O Sc Sc O O O Sc O O Sc Sc Sc O Sc Sc O O O O O", "tags": "01100111000100001100110111110001100100111000001010010110000111100011001111121122222111212221111211212221112211212222112211212122112221122211121211111111111111111111", "positions_angstrom": [[9.02, 7.674, 6.266], [6.236, 10.192, 11.463], [0.965, 7.265, 10.746], [6.569, 7.898, 8.876], [5.704, 0.952, 7.918], [5.268, 6.585, 16.505], [5.296, 8.858, 11.622], [2.481, 1.91, 9.737], [7.184, 9.766, 6.328], [5.627, 4.313, 5.7], [6.888, 3.154, 7.585], [1.06, 2.982, 11.724], [9.786, 10.264, 6.226], [10.114, 6.482, 6.604], [3.222, 9.884, 6.546], [6.782, 3.162, 5.956], [7.597, 10.268, 12.427], [1.806, 8.849, 12.719], [4.653, 4.762, 6.966], [9.652, 3.538, 6.241], [3.464, 7.083, 10.779], [10.217, 9.588, 11.248], [3.261, 10.345, 8.098], [5.723, 2.715, 9.959], [4.864, 7.247, 11.528], [2.181, 6.43, 10.051], [2.054, 9.778, 10.296], [8.905, 9.201, 12.132], [9.175, 4.836, 8.863], [6.327, 1.685, 5.466], [5.993, 0.391, 6.394], [6.826, 10.262, 9.963], [6.815, 9.186, 15.793], [0.166, 2.249, 6.099], [3.303, 5.57, 6.541], [9.071, 8.153, 13.339], [5.41, 5.811, 7.932], [2.508, 6.942, 6.958], [5.299, 0.955, 11.834], [5.186, 2.537, 11.461], [7.645, 8.924, 9.505], [2.224, 7.022, 8.551], [3.272, 8.268, 6.466], [9.987, 6.098, 8.196], [8.67, 9.215, 6.757], [1.891, 0.118, 5.925], [8.159, 8.308, 10.91], [4.352, 3.371, 7.802], [6.16, 3.378, 12.395], [10.084, 5.055, 5.794], [0.534, 0.724, 6.628], [9.732, 4.27, 10.279], [1.067, 7.062, 6.247], [5.507, 8.936, 14.854], [5.827, 6.251, 10.687], [8.748, 9.251, 8.378], [8.274, 3.358, 5.385], [9.363, 3.619, 7.824], [5.638, 2.512, 8.391], [3.684, 3.115, 11.637], [6.432, 4.055, 13.83], [4.599, 6.986, 13.1], [10.037, 3.731, 11.805], [4.597, 10.316, 5.826], [0.81, 0.624, 8.258], [6.348, 6.304, 9.132], [2.33, 3.22, 10.724], [1.143, 8.821, 11.262], [2.168, 0.381, 9.148], [7.698, 5.417, 9.127], [9.924, 10.566, 13.532], [2.211, 4.771, 10.125], [1.702, 6.846, 16.33], [1.494, 9.28, 19.665], [8.284, 9.326, 19.7], [3.203, 1.122, 22.928], [3.169, 10.44, 19.248], [1.579, 4.176, 19.664], [4.952, 7.52, 23.36], [4.952, 10.328, 23.301], [8.451, 10.329, 23.308], [8.454, 2.271, 23.359], [4.953, 5.078, 23.306], [7.242, 2.983, 14.722], [10.796, 6.266, 17.814], [3.63, 9.489, 17.546], [10.193, 5.125, 21.352], [2.249, 1.135, 17.857], [10.202, 7.846, 21.545], [10.202, 1.124, 22.931], [6.701, 10.373, 21.347], [6.997, 1.376, 18.026], [8.152, 6.41, 18.677], [6.573, 10.344, 19.157], [8.423, 3.958, 19.771], [3.203, 6.372, 22.933], [10.467, 7.288, 15.325], [7.173, 5.501, 13.673], [10.192, 10.373, 21.347], [9.727, 8.852, 17.276], [8.451, 5.08, 23.314], [6.702, 5.124, 21.352], [6.704, 1.123, 22.932], [2.281, 5.266, 15.428], [5.329, 2.51, 17.957], [4.913, 9.094, 19.68], [4.953, 2.268, 23.358], [1.454, 3.709, 21.833], [9.055, 6.91, 17.02], [3.355, 5.069, 19.193], [3.2, 5.12, 21.35], [6.672, 4.004, 17.546], [4.955, 8.958, 21.83], [3.204, 2.594, 21.541], [6.703, 7.845, 21.547], [3.2, 10.369, 21.345], [3.035, 10.746, 16.092], [6.814, 5.086, 19.259], [1.451, 10.328, 23.298], [1.454, 7.52, 23.358], [4.815, 1.113, 19.311], [2.732, 8.364, 15.467], [1.453, 8.957, 21.829], [10.118, 3.575, 17.552], [8.453, 3.714, 21.836], [10.114, 9.729, 19.039], [8.454, 7.522, 23.361], [4.954, 3.709, 21.832], [7.87, 10.305, 15.321], [10.964, 1.919, 16.921], [1.455, 2.269, 23.358], [10.202, 6.375, 22.936], [6.705, 2.596, 21.547], [5.117, 6.332, 19.311], [4.712, 7.735, 17.948], [6.704, 6.374, 22.936], [10.203, 2.597, 21.544], [1.452, 5.079, 23.304], [10.016, 0.964, 18.35], [3.439, 3.693, 15.587], [5.006, 3.806, 19.678], [3.203, 7.843, 21.543], [4.45, 1.794, 16.244], [8.452, 8.963, 21.833], [2.902, 6.736, 18.054], [9.761, 9.281, 15.126], [8.36, 3.476, 16.442], [9.086, 2.588, 12.404], [3.667, 3.95, 17.518], [5.02, 4.424, 14.56], [1.212, 0.95, 13.851], [9.574, 2.046, 15.47], [7.658, 7.756, 15.61], [8.416, 1.43, 13.895], [3.513, 8.794, 13.723], [5.861, 6.746, 14.72], [1.948, 2.341, 15.306], [9.182, 6.174, 13.966], [10.216, 4.798, 19.173], [3.116, 0.268, 14.059], [10.134, 4.997, 12.794], [6.364, 9.174, 17.397], [8.781, 5.296, 15.817], [0.956, 10.546, 15.686]]}, "run_times": ["melt and quench of 2 cells with the learned potential PET-MAD, 64 runs (164 atoms): 3,988 to 5,623 s each on 4 vCPUs (AMD EPYC).", "r²SCAN relaxation, 127 runs (164 atoms): 100 to 1,087 s each on 16 vCPUs (AMD EPYC, Intel Xeon).", "HSE06 single point, 4 runs (164 atoms): 388 to 533 s each on 16 vCPUs (AMD EPYC)."]}